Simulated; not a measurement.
{"formula": "BaPdSi2", "space_group": "Pmmn", "property": "surface energy and work function", "of": {"face": "(0 0 1)", "termination": "Ba, with 2 Si at 1.61 Å beneath it as cut"}, "method": {"name": "r²SCAN on a slab", "program": "dft", "known_error": "In our r²SCAN tests, work functions were 0.2 eV too low on average and up to 0.7 (37 faces of 16 crystals), and five elements' mean surface energies within 21% of measurement; compounds' are untested."}, "notes": ["The surface stress is rough: in our test on one face of a metal, it went from 0.8 to 1.9 N/m with the mesh and the thickness.", "The cut breaks 14.2 Ba–Ba (4.26 Å), 14.2 Ba–Pd (4.07 Å) and 14.2 Ba–Si (3.43 Å) bonds per nm², for the two new faces together.", "The slab is bare and stoichiometric. A learned potential (PET-OMat) chose its cut and starting positions, from which r²SCAN relaxed it. A reconstruction may have been missed, and no other thickness was tried."], "caution": "Some of these results are doubtful; see the notes after them.", "values": {"surface_energy_J_per_m2": 0.58, "work_function_eV": 1.28, "tensile_surface_stress_averaged_over_directions_N_per_m": 0.5, "outer_atoms_move_out_from_slab_middle_A": {"Ba": -0.16}}, "structure": {"origin_choice": 2, "cell": {"a": 4.19, "b": 6.725, "c": 6.485}, "sites": [["Ba", "2a", 0.25, 0.25, 0.1198], ["Pd", "2b", 0.25, 0.75, 0.4182], ["Si", "4e", 0.25, 0.0557, 0.6316]], "relaxed_in": "r²SCAN", "starting_structure": "a calculated one from the Open Quantum Materials Database", "slab": {"atoms": 16, "thickness_A": 13.0, "surface_cell": {"a": 4.19, "b": 6.73, "gamma": 90.0}}}, "ground_state": {"method": "r²SCAN", "program": "dft", "energy_above_hull_meV_per_atom": 20, "magnetic_order": "none"}, "notes_on_the_results": {"notes": ["A work function as low as this is doubtful, and the real one is probably higher."]}, "run_times": {"this_property": ["The learned potential PET-OMat, first guess at the structure, which DFT may not use (8 atoms): 8 s on 4 vCPUs (Intel Xeon).", "The learned potential PET-OMat, screening and relaxations of candidate slabs, 3 runs (at most 112 atoms): from 43 s (1 face) to 3.3 min (12 faces) on 16 vCPUs, summing to 4.9 min.", "r²SCAN relaxation in a fixed cell, 3 runs (cell with vacuum): from 9 s (16 atoms, 54 k-points, 6 steps) to 22 s (16 atoms, 54 k-points, 4 steps) on 16 vCPUs, summing to 48 s.", "r²SCAN single point, 6 runs: from 7 s (8 atoms, 1,170 k-points) to 25 s (24 atoms, 78 k-points, cell with vacuum) on 16 vCPUs (AMD EPYC), summing to 70 s.", "Together these used 1.8 vCPU-hours.", "These runs were for 3 cuts of its faces together."]}}